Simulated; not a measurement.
{"formula": "Ba4RhSbO8", "space_group": "Cmmm", "property": "self-trapping of a carrier as a small polaron", "of": {"carrier": "electron"}, "method": {"name": "r²SCAN supercell at one k-point, searched from several distortions in PBEsol, with the carrier's self-interaction avoided by taking its energy from an orbital of the distorted, neutral cell and its forces from a run with a twentieth of it, and corrected for the cell's size", "program": "VASP 6.6.1, with our DFT code for the permittivities, and pydefect 0.10.1 for the correction", "known_error": "In 34 cases in oxides and halides, of which only three were free holes, it agreed with measurement on whether a carrier traps itself."}, "notes": ["The values leave out spin–orbit coupling."], "caution": "Some of these results are doubtful; see the notes after them.", "values": {"trapping_energy_eV": null}, "structure": {"cell": {"a": 5.76, "b": 13.321, "c": 5.76}, "sites": [["Ba", "4i", 0, 0.3535, 0], ["Ba", "4j", 0, 0.144, 0.5], ["Rh", "2a", 0, 0, 0], ["Sb", "2c", 0.5, 0, 0.5], ["O", "4i", 0, 0.158, 0], ["O", "4j", 0, 0.3509, 0.5], ["O", "8o", 0.2535, 0, 0.2576]], "relaxed_in": "r²SCAN", "starting_structure": "a guess, made by putting other elements into another crystal's structure, and relaxing or resizing it with learned potentials"}, "ground_state": {"method": "r²SCAN", "program": "our DFT code", "energy_above_hull_meV_per_atom": 0, "magnetic_order": "none"}, "notes_on_the_results": {"notes": ["The supercell has 84 atoms, and its images lie 11.5 Å apart. In that cell, at one mean-value k-point, away from Γ, VASP relaxed two starting distortions with PBEsol. In r²SCAN, at that k-point, the undistorted cell's lowest empty orbital is 59% on Rh, 25% on O and 14% on Sb, counting only what lies within spheres about the atoms, which would miss much of it if it is s-like. The electron's level is the energy of the lowest empty orbital of the distorted, neutral cell.", "Self-trapping energy: not settled, since from one starting structure its level reached the other band edge, which a semilocal gap puts too near, and the method can't follow it there.", "The remaining notes are on the crystal's structure and ground state.", "In our tests on compounds of Rh, Ir, Pd, Pt or Au with oxygen or a halogen, so narrow a gap in r²SCAN was typically 45 to 65% narrower than HSE06's, which may itself be too wide."]}, "run_times": {"this_property": ["Our DFT code, r²SCAN single point (14 atoms, 48 k-points): 5 s on 4 vCPUs (AMD EPYC).", "Our DFT code, r²SCAN DFPT Γ-point phonons, permittivity and Born charges with their ground state (14 atoms, 200 k-points, further k-points of its own for the field's response): 98 s on 16 vCPUs (AMD EPYC)."]}}